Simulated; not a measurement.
{"formula": "Pu2O2(CN2)", "space_group": "P-3m1", "property": "orbital make-up of the electronic states", "method": {"name": "r²SCAN, with Löwdin's projections of the states", "program": "our DFT code", "known_error": "In our tests on 61 crystals, our DFT code and VASP agreed within 0.05 eV on a centre and 1 point on a share nine times in ten, but another choice of orbitals often changes a share by 10 to 60% of itself, and typically moves a centre by 0.1 eV, or by 0.3 for an early metal's d and 0.7 for a metal's p."}, "notes": ["Our DFT code projects the states on free atoms' orbitals, made orthogonal by Löwdin's method, and our own script averages over energy, so counts and shares are approximate.", "A shell's centre is the mean energy of the middle 80% of its filled states, over all its element's atoms, and its marks are the means around their 10% and 90% points. Its count includes its share of the bonds, so a formally empty shell has one too.", "What a shell has below the lowest energy that is counted, as in the 2s bands of N, O and F, is left out, so its count can be short.", "Energies are from the valence-band top, and states are counted down to −12 eV. A shell may have gaps between its marks, so its centre is a mean and needn't be a level. Weight in a distant band can pull a mark far out, and the centre too.", "In reality the 5f states of Pu are much changed by spin–orbit coupling and by correlation, which are left out, so their figures are only a rough guide.", "The shares of the highest filled and the lowest empty state are means over any states that are degenerate with them. Those within 0.3 eV can differ, since a flatter band nearby can outweigh that state.", "The rest of the states lies in shells that aren't named, such as most elements' outer s, or in no orbital, as between the atoms. Most metals' empty p shells aren't projected on, so their neighbours' counts and shares take in part of that weight.", "The d shell of Pu is wide enough to take in part of the neighbours' states, so its weight in the filled states can be too high.", "The remaining notes are on the crystal's structure and ground state.", "A partly filled 5f shell has several states in r²SCAN, and a calculation can end in one that is up to 0.1 eV per atom above the lowest, with another gap and another ranking of the magnetic orders.", "r²SCAN puts the filled 5f levels of plutonium too high and the empty ones too low, so the real gap may be much wider than r²SCAN's.", "With spin–orbit coupling a gap in r²SCAN is usually too narrow, so it needn't be nearer the real one than the gap without.", "r²SCAN can choose the wrong magnetic order, or give one to a crystal that really has none."], "caution": "The crystal's structure or ground state is in some doubt; see the notes after the results.", "structure": {"cell": {"a": 3.874, "c": 8.257}, "sites": [["Pu", "2d", "1/3", "2/3", 0.3173], ["C", "1a", 0, 0, 0], ["O", "2d", "1/3", "2/3", 0.602], ["N", "2c", 0, 0, 0.1486]], "relaxed_in": "r²SCAN", "starting_structure": "a calculated one, made by putting other elements into a structure from the Materials Project or the Crystallography Open Database and relaxing it with the learned potential PET-OMat"}, "values": {"filled_shells": {"Pu 6d": {"electrons_per_atom": 1.2, "centre_eV": -5.35, "lower_mark_eV": -7.8, "upper_mark_eV": -3.0}, "Pu 5f": {"electrons_per_atom": 5.2, "centre_eV": -0.69, "lower_mark_eV": -2.9, "upper_mark_eV": -0.1}, "C 2p": {"electrons_per_atom": 1.9, "centre_eV": -7.12, "lower_mark_eV": -7.5, "upper_mark_eV": -6.1}, "O 2p": {"electrons_per_atom": 4.7, "centre_eV": -4.64, "lower_mark_eV": -5.5, "upper_mark_eV": -3.3}, "N 2p": {"electrons_per_atom": 3.8, "centre_eV": -5.49, "lower_mark_eV": -8.0, "upper_mark_eV": -3.1}}, "shares_within_0.3_eV_of_the_valence_band_top_percent": {"Pu 5f": 93, "O 2p": 3, "Pu 6d": 2, "N 2p": 1, "the rest": 1}, "shares_within_0.3_eV_of_the_conduction_band_bottom_percent": {"Pu 5f": 89, "Pu 6d": 6, "O 2p": 2, "N 2p": 1, "C 2p": 1, "the rest": 1}, "shares_of_the_highest_filled_state_percent": {"Pu 5f": 93, "O 2p": 4, "Pu 6d": 1, "N 2p": 1, "the rest": 1}, "shares_of_the_lowest_empty_state_percent": {"Pu 5f": 87, "Pu 6d": 8, "O 2p": 2, "N 2p": 1, "C 2p": 1, "the rest": 1}}, "ground_state": {"method": "r²SCAN", "program": "our DFT code", "energy_above_hull_meV_per_atom": 0, "magnetic_order": "antiferromagnetic"}, "notes_on_the_results": {"notes": ["The remaining notes are on the crystal's structure and ground state.", "The ground state's moments on plutonium are the spins alone, without the orbital moments that spin–orbit coupling brings. The real moments on plutonium, and their order, may be quite different, or they may vanish.", "A distortion to a lower symmetry strains the crystal by up to 1.1% and shifts atoms by up to 0.06 Å, which is averaged out in the structure that is given."]}, "run_times": {"this_property": ["Our DFT code, r²SCAN single point with density of states (28 atoms, 5×5×5 k-mesh, 576-point k-mesh for the density of states, spin-polarised): 22 min on 16 vCPUs (Intel Xeon)."]}}